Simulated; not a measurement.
{"formula": "Pd8AsS2", "space_group": "C2/m", "property": "relaxed structure and formation energy", "method": {"name": "r²SCAN", "program": "dft", "known_error": "On compounds other than oxides and halides in our tests, it missed measured formation enthalpies by 0.06 eV per atom and volumes by 1.6% on average. Its competing phases and elements may have used any of our builds. Put on one zero, their energies agreed within 0.13 meV per atom in nine of ten, but about one magnetic run in fifty ended in another state."}, "notes": ["A learned potential took the relaxation's first steps, and DFT finished it. No distortion of lower symmetry was looked for, except any that an order of spins or orbitals brings, so the crystal may be unstable against one.", "The hull is built from a list of measured and predicted phases of these elements, in the same method. Most of those were relaxed by a learned potential and then loosely by DFT, which in a few left the potential's cell as it was.", "In our tests the cohesive energies of 22 transition metals missed by 0.4 eV per atom on average, and a compound carries its elements' errors in proportion.", "The states at the Fermi level are averaged over about 0.1 eV.", "A label such as Pd1 counts that element's sites, in the structure's order.", "Our list of phases has no other structure of this formula, so none was compared."], "structure": {"cell": {"a": 14.327, "b": 4.17, "c": 6.186, "beta": 114.98}, "sites": [["Pd", "4i", 0.089, 0, 0.4615], ["Pd", "4i", 0.1825, 0, 0.9955], ["Pd", "4i", 0.3122, 0, 0.6804], ["Pd", "4i", 0.4608, 0, 0.1763], ["As", "2a", 0, 0, 0], ["S", "4i", 0.3364, 0, 0.3349]], "relaxed_in": "r²SCAN", "before_relaxation": {"source": "a calculated one from the Alexandria database", "space_group": "C2/m", "cell": {"a": 14.418, "b": 4.202, "c": 6.22, "beta": 114.83}, "sites": [["Pd", "4i", 0.0904, 0, 0.466], ["Pd", "4i", 0.1818, 0, 0.9907], ["Pd", "4i", 0.3125, 0, 0.6842], ["Pd", "4i", 0.4621, 0, 0.1817], ["As", "2a", 0, 0, 0], ["S", "4i", 0.3349, 0, 0.3346]]}}, "values": {"formation_energy_eV_per_atom": -0.216, "energy_above_hull_meV_per_atom": 110, "cohesive_energy_eV_per_atom": 4.0, "band_gap_eV": 0.0, "states_at_fermi_level_per_eV_per_atom": 0.57, "unenhanced_sommerfeld_coefficient_mJ_per_K2_per_mol_of_atoms": 1.34, "density_g_per_cm3": 9.82, "volume_Å3_per_atom": 15.23, "magnetic_order": "none", "dimensions_of_bonding": 3, "is_polar": false, "nearest_neighbours_Å": {"Pd–S": 2.31, "Pd–As": 2.52}, "neighbours": {"Pd1": "2 S at 2.44 Å, 1 As at 2.59 Å and 7 Pd at 2.78 to 2.99 Å", "Pd2": "3 S (1 at 2.32 and 2 at 2.85 Å), 1 As at 2.63 Å and 7 Pd at 2.80 to 2.99 Å", "Pd3": "3 S (1 at 2.31 and 2 at 2.95 Å) and 9 Pd at 2.86 to 3.02 Å", "Pd4": "1 S at 2.37 Å, 2 As at 2.52 Å and 7 Pd at 2.80 to 2.99 Å [1 more S at 3.19 Å]", "As": "8 Pd (4 at 2.52, 2 at 2.59 and 2 at 2.63 Å) [distorted AsPd₈ cube]", "S": "9 Pd (5 at 2.31 to 2.44 and 4 at 2.85 to 2.95 Å)"}, "lowest_mixture_of_other_formulas": [{"formula": "Pd5As", "space_group": "C2/m", "share_of_atoms": 0.545, "formation_energy_eV_per_atom": -0.273, "structure_is_from": "the Materials Project"}, {"formula": "Pd16S7", "space_group": "I-43m", "share_of_atoms": 0.232, "formation_energy_eV_per_atom": -0.315, "structure_is_from": "the Materials Project"}, {"formula": "PdS", "space_group": "P4_2/m", "share_of_atoms": 0.222, "formation_energy_eV_per_atom": -0.467, "structure_is_from": "the Materials Project"}], "energy_above_that_mixture_meV_per_atom": 110}, "notes_on_the_results": {"notes": ["Through its 0 to 2 As and 1 to 3 S, each Pd shares edges with 2 to 6 Pd, and corners with 16 to 19 Pd (Pd–As/S–Pd 65 to 180°).", "The formation energy is relative to fcc Pd (ferromagnetic in r²SCAN, unlike the real metal; the moments lower that metal by about 10 meV per Pd atom), black As (not its usual form) and orthorhombic S₈.", "No lower state came from starting with parallel spins."]}, "run_times": {"relaxation_and_ground_state": ["The learned potential PET-MAD, first guess at the structure, which DFT may not use (11 atoms): 9 s on 4 vCPUs (AMD EPYC).", "r²SCAN single point, 2 runs (11 atoms): 22 s (192 k-points, light settings) and 31 s (60 k-points, spin-polarised) on 4 vCPUs (Intel Xeon).", "r²SCAN single point, 3 runs (11 atoms): from 6 s (192 k-points, spin-polarised, light settings) to 18 s (512 k-points) on 16 vCPUs, summing to 30 s.", "r²SCAN relaxation (11 atoms, 243 k-points, 5 steps): 16 s on 16 vCPUs (Intel Xeon).", "r²SCAN single point with band energies (11 atoms, 300 k-points, bands at 372 k-points): 36 s on 16 vCPUs (Intel Xeon).", "Together these used 26 vCPU-minutes."]}}